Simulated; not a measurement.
{"formula": "LaYZn2In2", "space_group": "P-3m1", "property": "plasma frequency and Fermi velocity", "method": {"name": "r²SCAN", "program": "The DFT code and BoltzTraP2 26.3.1", "known_error": "In our tests on 28 metals, its plasma frequencies missed the measured ones by 13% in the median and were mostly too high, most of all in the magnets Fe and FeSn, at 1.7 and 2.6 times the measured."}, "notes": ["BoltzTraP2 interpolated the bands from 173 irreducible k-points. The sums over the Fermi surface are at 300 K, without spin–orbit coupling. The plasma frequency is Drude's, unscreened. All electrons are taken to have one mean free path λ, which isn't calculated. Correlations that make electrons heavier are left out."], "values": {"plasma_frequency_eV": 3.35, "rms_fermi_velocity_1e5_m_per_s": 4.24, "resistivity_times_mean_free_path_1e-16_ohm_m2": 21.7, "lowest_plasma_frequency_eV": 2.16, "highest_plasma_frequency_eV": 3.81, "resistivity_times_mean_free_path_along_best_axis_1e-16_ohm_m2": 17.9, "resistivity_times_mean_free_path_along_worst_axis_1e-16_ohm_m2": 37.8}, "structure": {"cell": {"a": 4.667, "c": 7.73}, "sites": [["La", "1a", 0, 0, 0], ["Y", "1b", 0, 0, 0.5], ["Zn", "2d", "1/3", "2/3", 0.2909], ["In", "2d", "1/3", "2/3", 0.7313]], "relaxed_in": "r²SCAN", "starting_structure": "a calculated one from the Alexandria database"}, "ground_state": {"method": "r²SCAN", "program": "dft", "energy_above_hull_meV_per_atom": 27, "magnetic_order": "none"}, "notes_on_the_results": {"notes": ["The plasma frequency is 3.81 eV in the ab plane and 2.16 along c, with a root mean square of 3.35. On their own k-mesh, these sums have 0.58 states per eV and atom at the Fermi level.", "The resistivity times λ is 17.9 × 10⁻¹⁶ Ω m² in the ab plane and 37.8 along c, with a harmonic mean of 21.7."]}, "run_times": {"this_property": ["r²SCAN single point with band energies, 2 runs (6 atoms, 375 k-points): 15 s (bands at 72 k-points) and 21 s (bands at 173 k-points) on 4 vCPUs (AMD EPYC).", "r²SCAN single point with band energies (6 atoms, 375 k-points, bands at 320 k-points): 8 s on 16 vCPUs (AMD EPYC).", "BoltzTraP2, band interpolation and Boltzmann transport, 2 runs (6 atoms, 5 bands): 5 s (72 irreducible k-points) and 5 s (173 irreducible k-points) on 4 vCPUs (AMD EPYC).", "Together these used 5.2 vCPU-minutes."]}}